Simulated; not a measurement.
{"formula": "ThOSe", "space_group": "P4/nmm", "property": "spin–orbit splittings at the band edges", "method": {"name": "r²SCAN with spin–orbit coupling", "program": "dft", "known_error": "In our tests on 11 semiconductors with no atom heavier than tellurium, r²SCAN's split-off energies were typically 5% under the measured ones (in Carrier and Wei, arXiv:cond-mat/0403409), while its gaps are usually too narrow, and its spin splittings have had only one test against measurement (Sakano et al., arXiv:1205.3005)."}, "notes": ["The bands, and so the gap, were made self-consistent with spin–orbit coupling, with no atom moved.", "The crystal has an inversion, which with time reversal keeps every level twofold, so no band's spins are split.", "The remaining notes are on the crystal's structure and ground state.", "The gap in r²SCAN is typically 20 to 30% too narrow, by our tests.", "With spin–orbit coupling a gap in r²SCAN is usually too narrow, so it needn't be nearer the real one than the gap without."], "values": {"r²SCAN_gap_without_the_coupling_eV": 1.23, "r²SCAN_gap_with_the_coupling_eV": 1.03, "valence_top_at": "Γ", "conduction_bottom_at": "Γ", "valence_split_off_energy_eV": 0.73, "valence_spin_splitting_meV": 0, "valence_spin_splitting_coefficient_α_eV_Å": 0, "conduction_spin_splitting_meV": 0, "conduction_spin_splitting_coefficient_α_eV_Å": 0}, "measured": ["Measured: band gap 1.65 eV (single crystal, single-crystal optical absorption)."], "structure": {"origin_choice": 2, "cell": {"a": 4.038, "c": 7.071}, "sites": [["Th", "2c", 0.25, 0.25, 0.1876], ["O", "2a", 0.75, 0.25, 0], ["Se", "2c", 0.25, 0.25, 0.6384]], "relaxed_in": "r²SCAN", "starting_structure": "a measured one from the Crystallography Open Database"}, "ground_state": {"method": "r²SCAN", "program": "dft", "energy_above_hull_meV_per_atom": 0, "magnetic_order": "none"}, "notes_on_the_results": {"notes": ["Without the coupling, the valence edge at Γ has three levels within 182 meV. With it, the second pair of levels there lies 107 meV lower than the first, and the third 801 meV lower. That fits one threefold level which the crystal field has split, with a split-off energy of 731 meV, though the levels' orbitals weren't examined.", "Without the coupling, the conduction edge isn't a threefold level that lies clear of the other bands, so it gets no split-off energy."]}, "run_times": {"this_property": ["r²SCAN+SOC single point with band energies (6 atoms, 72 k-points, with a search for the band edges over many further k-points): 12 s on 16 vCPUs (AMD EPYC)."]}}